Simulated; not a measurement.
{"formula": "Sc5FeZn4", "space_group": "P4/mmm", "property": "electric field gradients and quadrupole couplings", "method": {"name": "r²SCAN", "program": "dft", "known_error": "In our tests on 74 crystals, none a known magnet or with a U, 83 quadrupole couplings lay typically 10% from the measured ones, but small ones can be far off, and in four salts with nearly degenerate d orbitals Fe's Mössbauer splittings were mostly 1.6 to 3 times too large."}, "notes": ["The gradients are for atoms at rest. Vzz is the tensor's principal value of largest size. A coupling is the size of eQVzz/h, for the isotope's tabulated quadrupole moment Q (Stone, IAEA, INDC(NDS)-0833, 2021). A site's number counts its element's sites in the structure's order.", "The gradients are those of the magnetic state, whose order, uneven filling of the orbitals or slight distortion can give a site a gradient or an asymmetry that the structure's symmetry forbids. Where it makes a site's atoms differ, the largest is given. An NQR line leaves out the hyperfine field of that order, which would split it.", "The remaining notes are on the crystal's structure and ground state.", "r²SCAN puts the magnetic metals Cr, Fe and Co too low in energy beside many of their compounds, so one that has been made can seem unstable, most of all where that element is among its competing phases.", "r²SCAN can give a metal moments that are too large, or that the real one lacks, and can choose the wrong order."], "caution": "Some of these results are doubtful; see the notes after them.", "structure": {"cell": {"a": 3.3, "c": 16.634}, "sites": [["Sc", "1a", 0, 0, 0], ["Sc", "2g", 0, 0, 0.202], ["Sc", "2g", 0, 0, 0.4075], ["Fe", "1d", 0.5, 0.5, 0.5], ["Zn", "2h", 0.5, 0.5, 0.1007], ["Zn", "2h", 0.5, 0.5, 0.3041]], "relaxed_in": "r²SCAN", "starting_structure": "a calculated one from the Alexandria database"}, "values": {"sites": {"Sc1": {"Vzz_1e21_V_per_m2": 0.04, "asymmetry": 0.0, "Vzz_axis": "along c", "isotope": "45Sc", "quadrupole_coupling_size_MHz": 0.231, "highest_NQR_line_MHz": 0.05}, "Sc2": {"Vzz_1e21_V_per_m2": -0.17, "asymmetry": 0.0, "Vzz_axis": "along c", "isotope": "45Sc", "quadrupole_coupling_size_MHz": 0.892, "highest_NQR_line_MHz": 0.191}, "Sc3": {"Vzz_1e21_V_per_m2": 0.24, "asymmetry": 0.0, "Vzz_axis": "along c (towards a neighbouring Sc)", "isotope": "45Sc", "quadrupole_coupling_size_MHz": 1.28, "highest_NQR_line_MHz": 0.274}, "Fe": {"Vzz_1e21_V_per_m2": 1.1, "asymmetry": 0.0}, "Zn1": {"Vzz_1e21_V_per_m2": null}, "Zn2": {"Vzz_1e21_V_per_m2": -0.92, "asymmetry": 0.0, "isotope": "67Zn", "quadrupole_coupling_size_MHz": 2.71, "highest_NQR_line_MHz": 0.813}}}, "ground_state": {"method": "r²SCAN", "program": "dft", "energy_above_hull_meV_per_atom": 41, "magnetic_order": "antiferromagnetic"}, "notes_on_the_results": {"notes": ["In 10²¹ V/m², Vzz comes out as −0.03 (asymmetry 0.00) at Zn1. That isn't given as a value, since it changes much with the k-points.", "At Sc1, a coarser mesh of k-points changes the gradient by 31%.", "At Sc3, a coarser mesh of k-points changes the gradient by 10%.", "At Fe and Zn2, a coarser mesh of k-points may change the gradient by up to a quarter, or by 0.04 × 10²¹ V/m² where it is small."]}, "run_times": {"this_property": ["r²SCAN single point with electric field gradients, 2 runs (20 atoms, spin-polarised): 74 s (242 k-points) and 4.2 min (512 k-points) on 16 vCPUs (Intel Xeon)."]}}